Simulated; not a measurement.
{"formula": "CrIr3", "space_group": "Pm-3m", "property": "orbital make-up of the electronic states", "method": {"name": "r²SCAN, with Löwdin's projections of the states", "program": "our DFT code", "known_error": "In our tests on 61 crystals, our DFT code and VASP agreed within 0.05 eV on a centre and 1 point on a share nine times in ten, but another choice of orbitals often changes a share by 10 to 60% of itself, and typically moves a centre by 0.1 eV, or by 0.3 for an early metal's d and 0.7 for a metal's p."}, "notes": ["Our DFT code projects the states on free atoms' orbitals, made orthogonal by Löwdin's method, and our own script averages over energy, so counts and shares are approximate.", "A shell's centre is the mean energy of the middle 80% of its filled states, over all its element's atoms, and its marks are the means around their 10% and 90% points. Its count includes its share of the bonds, so a formally empty shell has one too.", "Energies are from the Fermi level, and states are counted down to −12 eV, or −17 for Cr 3d. A shell may have gaps between its marks, so its centre is a mean and needn't be a level. Weight in a distant band can pull a mark far out, and the centre too.", "Densities of states are of both spins, and are converged to about 5%, except beside narrow peaks and in dips. Those at the Fermi level are averaged over about 0.1 eV, so beside a steep edge they take in its tail.", "The rest of the states lies in shells that aren't named, such as most elements' outer s, or in no orbital, as between the atoms. Most metals' empty p shells aren't projected on, so their neighbours' counts and shares take in part of that weight.", "These states are calculated without spin–orbit coupling, which would split Ir 5d.", "The remaining notes are on the crystal's structure and ground state.", "r²SCAN can give a metal moments that are too large, or that the real one lacks, and can choose the wrong order."], "values": {"filled_shells": {"Cr 3d": {"electrons_per_atom": 5.0, "centre_eV": -2.45, "lower_mark_eV": -5.7, "upper_mark_eV": -0.6}, "Ir 5d": {"electrons_per_atom": 7.8, "centre_eV": -3.73, "lower_mark_eV": -6.4, "upper_mark_eV": -1.0}}, "states_at_the_fermi_level_per_eV_per_atom": 0.7, "mean_states_per_eV_per_atom_in_ranges_from_the_fermi_level": {"−1.5 to 0 eV": 1.03, "−0.3 to 0 eV": 0.72, "0 to 0.3 eV": 0.62, "0 to 1.5 eV": 0.8}, "shares_at_the_fermi_level_percent": {"Ir 5d": 69, "Cr 3d": 24, "the rest": 7}, "states_at_the_fermi_level_per_eV_per_atom_of_its_element": {"Cr 3d": 0.67, "Ir 5d": 0.64}}, "structure": {"cell": {"a": 3.806}, "sites": [["Cr", "1a", 0, 0, 0], ["Ir", "3c", 0, 0.5, 0.5]], "relaxed_in": "r²SCAN", "starting_structure": "a calculated one from the Materials Project"}, "ground_state": {"method": "r²SCAN", "program": "our DFT code", "energy_above_hull_meV_per_atom": 0, "magnetic_order": "ferromagnetic"}, "notes_on_the_results": {"notes": ["Within 1.5 eV of the Fermi level the density of states, per eV and atom and averaged over about 0.1 eV, is highest (1.52) at −1.40 eV. Within 1.5 eV of the Fermi level it is lowest (0.60) at +0.25 eV."]}, "run_times": {"this_property": ["Our DFT code, r²SCAN single point with density of states (4 atoms, 9×9×9 k-mesh, 17×17×17 k-mesh for the density of states, spin-polarised): 31 s on 4 vCPUs (Intel Xeon)."]}}